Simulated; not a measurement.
{"formula": "V2Co9Ga", "space_group": "P4/mmm", "property": "Bader charges", "method": {"name": "r²SCAN, with Bader's analysis of the density", "program": "our DFT code", "known_error": "In our tests on over 100 crystals, our DFT code's and VASP's mean charges of an element differed by 0.01 e in the median, and by about 0.3 e at most, in perchlorates, where our DFT code's match a calculation with all the electrons."}, "notes": ["Sites are numbered by element in the order of the structure's list, and are given only where an element's atoms differ by 0.05 e or more.", "A Bader charge is not an oxidation state: in a salt it's usually smaller, and in an alloy it also counts how the atoms share the space.", "Our own script averages the atoms' charges, and gives any maximum of the density on a bond between two like atoms of a non-metal or metalloid to those atoms.", "Electrons between the atoms, as in an electride, count as an atom's unless the density has a maximum there.", "The remaining notes are on the crystal's structure and ground state.", "r²SCAN puts the magnetic metals Cr, Fe and Co too low in energy beside many of their compounds, so one that has been made can seem unstable, most of all where that element is among its competing phases.", "r²SCAN can give a metal moments that are too large, or that the real one lacks, and can choose the wrong order."], "structure": {"cell": {"a": 3.619, "c": 10.11}, "sites": [["V", "2g", 0, 0, 0.3314], ["Co", "1c", 0.5, 0.5, 0], ["Co", "2e", 0, 0.5, 0.5], ["Co", "2h", 0.5, 0.5, 0.3328], ["Co", "4i", 0, 0.5, 0.1683], ["Ga", "1a", 0, 0, 0]], "relaxed_in": "r²SCAN", "starting_structure": "a calculated one from the Alexandria database"}, "values": {"mean_charges_e": {"V": 1.09, "Co": -0.27, "Ga": 0.22}, "charges_of_unlike_sites_e": {"Co1": 0.02, "Co2": -0.39, "Co3": -0.27, "Co4": -0.27}, "mean_basin_volumes_Å3": {"V": 9.1, "Co": 11.4, "Ga": 11.3}}, "ground_state": {"method": "r²SCAN", "program": "our DFT code", "energy_above_hull_meV_per_atom": 107, "magnetic_order": "ferrimagnetic"}, "run_times": {"this_property": ["Our DFT code, r²SCAN single point with Bader charges (12 atoms, 726 k-points, spin-polarised): 58 s on 16 vCPUs (AMD EPYC)."]}}